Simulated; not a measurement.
{"formula": "Ca5Bi", "space_group": "Cmmm", "property": "relaxed structure and formation energy", "method": {"name": "r²SCAN", "program": "our DFT code", "known_error": "On alloys and other crystals with few anions or none in our tests, it missed measured formation enthalpies by 0.05 eV per atom and volumes by 1.5% on average. Its competing phases and elements may have used any of our builds. Put on one zero, their energies agreed within 0.13 meV per atom in nine of ten, but about one magnetic run in fifty ended in another state."}, "notes": ["A learned potential took the relaxation's first steps, and DFT finished it. No distortion of lower symmetry was looked for, except any that an order of spins or orbitals brings, so the crystal may be unstable against one.", "The hull is built from a list of measured and predicted phases of these elements, in the same method. Most of those were relaxed by a learned potential and then loosely by DFT, which in a few left the potential's cell as it was.", "Without spin–orbit coupling, which lowers free atoms of Tl, Pb, Bi and Po, the cohesive energy is too high.", "The states at the Fermi level are averaged over about 0.1 eV.", "A label such as Ca1 counts that element's sites, in the structure's order.", "The formation energy is relative to fcc Ca and rhombohedral Bi.", "Our list of phases has no other structure of this formula, so none was compared."], "structure": {"cell": {"a": 4.89, "b": 16.621, "c": 5.323}, "sites": [["Ca", "2a", 0, 0, 0], ["Ca", "4i", 0, 0.3317, 0], ["Ca", "4j", 0, 0.1518, 0.5], ["Bi", "2c", 0.5, 0, 0.5]], "relaxed_in": "r²SCAN", "before_relaxation": {"source": "a calculated one from the Alexandria database", "space_group": "Cmmm", "cell": {"a": 4.939, "b": 16.452, "c": 5.331}, "sites": [["Ca", "2a", 0, 0, 0], ["Ca", "4i", 0, 0.333, 0], ["Ca", "4j", 0, 0.1539, 0.5], ["Bi", "2c", 0.5, 0, 0.5]]}}, "values": {"formation_energy_eV_per_atom": -0.352, "energy_above_hull_meV_per_atom": 114, "cohesive_energy_eV_per_atom": 2.47, "band_gap_eV": 0.0, "states_at_fermi_level_per_eV_per_atom": null, "unenhanced_sommerfeld_coefficient_mJ_per_K2_per_mol_of_atoms": null, "density_g_per_cm3": 3.14, "volume_Å3_per_atom": 36.06, "magnetic_order": null, "formation_energy_with_spin_orbit_eV_per_atom": -0.336, "band_gap_with_spin_orbit_eV": 0.0, "states_at_fermi_level_with_spin_orbit_per_eV_per_atom": null, "dimensions_of_bonding": 3, "is_polar": false, "nearest_neighbours_Å": {"Ca–Bi": 3.51, "Ca–Ca": 3.62}, "neighbours": {"Ca1": "4 Bi at 3.61 Å and 8 Ca (4 at 3.67 and 4 at 3.72 Å)", "Ca2": "10 Ca at 3.62 to 4.00 Å and 2 Bi at 3.86 Å [cuboctahedron]", "Ca3": "2 Bi at 3.51 Å and 10 Ca at 3.62 to 4.08 Å", "Bi": "12 Ca (4 at 3.51, 4 at 3.61 and 4 at 3.86 Å) [cuboctahedron]"}, "lowest_mixture_of_other_formulas": [{"formula": "Ca2Bi", "space_group": "I4/mmm", "share_of_atoms": 0.5, "formation_energy_eV_per_atom": -0.932, "structure_is_from": "the Materials Project"}, {"formula": "Ca", "share_of_atoms": 0.5}], "energy_above_that_mixture_meV_per_atom": 114}, "notes_on_the_results": {"notes": ["The values with spin–orbit coupling rest on a further run, with no atom moved. All the others leave it out. In our tests on six compounds, our DFT code and VASP differed by 0.01 eV per atom on average in the coupling's effect on the formation energy. The coupling's change in the states at the Fermi level is only rough, above all near a band's edge, since its tetrahedra aren't corrected for the bands' curvature.", "No lower state came from starting with parallel or opposed spins."]}, "run_times": {"relaxation_and_ground_state": ["The learned potential PET-MAD, first guess at the structure, which DFT may not use (6 atoms): 15 s on 4 vCPUs (Intel Xeon).", "Our DFT code, r²SCAN single point, 9 runs (6 atoms): from 7 s (200 k-points, light settings) to 32 s (200 k-points, spin-polarised, light settings) on 4 vCPUs (AMD EPYC), summing to 2.3 min.", "Our DFT code, r²SCAN relaxation, 2 runs (6 atoms): 11 s (200 k-points, 6 steps) and 11 s (400 k-points, 4 steps) on 16 vCPUs.", "Our DFT code, r²SCAN single point with band energies (6 atoms, 216 k-points, bands at 186 k-points): 7 s on 16 vCPUs (AMD EPYC).", "Our DFT code, r²SCAN single point with density of states (6 atoms, 100 k-points, 800-point k-mesh for the density of states): 13 s on 4 vCPUs (AMD EPYC).", "Our DFT code, r²SCAN+SOC single point with density of states (6 atoms, 100 k-points, 800-point k-mesh for the density of states): 25 s on 16 vCPUs (AMD EPYC).", "Together these used 26 vCPU-minutes."]}}